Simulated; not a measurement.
{"formula": "CdSiP2", "space_group": "I-42d", "property": "the elastic constants, and the bulk, shear and Young's moduli", "method": {"name": "small strains, starting from the crystal as relaxed in revPBE", "program": "our DFT code", "run_in": "revPBE", "as_run": ["Our DFT code strained the relaxed crystal, in revPBE."], "in_general": "The cell is strained slightly along each independent direction, its atoms are relaxed, and the elastic constants are read from the stresses, in the ground state's own method and magnetic order. The moduli are Hill's means for a dense polycrystal at 0 K. They say how a perfect crystal gives at first, and nothing of when it yields or breaks. Our DFT code, VASP or ABINIT gives the forces and stresses, and our own scripts fit the constants to them. Outside our DFT code they also relax the atoms, and they correct VASP's stress for its cutoff."}, "notes": ["Our DFT code strained the relaxed crystal, in revPBE."], "values": {"bulk_modulus_in_GPa": 70, "shear_modulus_in_GPa": 39, "Young's_modulus_in_GPa": 98}, "structure": {"cell": {"a": 5.768, "c": 10.623}, "sites": [["Cd", "4a", 0, 0, 0], ["Si", "4b", 0, 0, 0.5], ["P", "8d", 0.2969, 0.25, 0.125]], "relaxed_in": "revPBE", "starting_structure": "a calculated one from the Open Quantum Materials Database"}, "notes_on_the_results": {"notes": ["Elastic constants in GPa (atoms relaxed under strains of about 1%, x along a and y in the plane of a and b): C₁₁ = 110, C₁₂ = 48.2, C₁₃ = 55.2, C₃₃ = 95.4, C₄₄ = 51.9, C₆₆ = 48.1.", "A polycrystal, by Hill's mean: bulk modulus 70.3 GPa, shear modulus 38.5 GPa, Young's modulus 97.7 GPa, Poisson's ratio 0.27."]}, "run_times": {"this_calculation": ["Our DFT code, revPBE relaxation in a fixed cell for the elastic constants, 4 runs (8 atoms, 5×5×5 k-mesh, 5 steps): 33 to 51 s each on 4 vCPUs (Intel Xeon), summing to 2.8 min."]}}